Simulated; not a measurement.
{"formula": "C8H9N3O", "space_group": "P-1", "property": "electric field gradients and quadrupole couplings", "method": {"name": "r²SCAN+rVV10", "program": "dft", "known_error": "In our tests on 74 crystals, 83 quadrupole couplings of various elements lay typically 10% from the measured ones, and within 25% four times in five, though small ones can be far off."}, "notes": ["The gradients are for atoms at rest. Vzz is the tensor's principal value of largest size. A coupling is the size of eQVzz/h, for the isotope's tabulated quadrupole moment Q (Stone, IAEA, INDC(NDS)-0833, 2021). A site's number counts its element's sites in the structure's order.", "Our tests had no ²H, and no ¹⁴N in a molecule. Where water or a CH₃, NH₃ or NH₄ group turns, a measured coupling is an average, and can be far smaller.", "The remaining notes are on the crystal's structure and ground state.", "In a crystal of molecules, the gap in r²SCAN+rVV10 was typically 35 to 45% narrower than by G₀W₀ in our tests."], "caution": "Some of these results are doubtful; see the notes after them.", "structure": {"cell": {"a": 6.552, "b": 7.086, "c": 8.64, "alpha": 76.69, "beta": 75.59, "gamma": 81.94}, "sites": [["C", "2i", 0.2009, 0.0562, 0.3087], ["C", "2i", 0.1999, 0.6487, 0.3577], ["C", "2i", 0.2208, 0.9721, 0.1797], ["C", "2i", 0.2431, 0.0851, 0.0169], ["C", "2i", 0.2457, 0.6798, 0.0653], ["C", "2i", 0.2699, 0.9965, 0.8895], ["C", "2i", 0.2957, 0.1128, 0.7295], ["C", "2i", 0.3021, 0.6977, 0.7747], ["H", "2i", 0.1951, 0.4992, 0.3499], ["H", "2i", 0.1879, 0.9752, 0.4322], ["H", "2i", 0.0531, 0.6977, 0.4356], ["H", "2i", 0.155, 0.6392, 0.7781], ["H", "2i", 0.2036, 0.2123, 0.2854], ["H", "2i", 0.2408, 0.2417, 0.9982], ["H", "2i", 0.4269, 0.5797, 0.7833], ["H", "2i", 0.3333, 0.659, 0.4089], ["H", "2i", 0.3494, 0.8014, 0.6609], ["O", "2i", 0.2409, 0.5035, 0.0835], ["N", "2i", 0.2238, 0.77, 0.1946], ["N", "2i", 0.2749, 0.7959, 0.9105], ["N", "2i", 0.3162, 0.2165, 0.6028]], "relaxed_in": "r²SCAN+rVV10", "starting_structure": "a measured one from the Crystallography Open Database"}, "values": {"sites": {"C1": {"Vzz_1e21_V_per_m2": 1.49, "asymmetry": 0.14}, "C2": {"Vzz_1e21_V_per_m2": 3.69, "asymmetry": 0.18}, "C3": {"Vzz_1e21_V_per_m2": -3.02, "asymmetry": 0.03}, "C4": {"Vzz_1e21_V_per_m2": 2.25, "asymmetry": 0.41}, "C5": {"Vzz_1e21_V_per_m2": 1.96, "asymmetry": 0.81}, "C6": {"Vzz_1e21_V_per_m2": -1.99, "asymmetry": 0.85}, "C7": {"Vzz_1e21_V_per_m2": -3.37, "asymmetry": 0.05}, "C8": {"Vzz_1e21_V_per_m2": 3.89, "asymmetry": 0.04}, "H1": {"Vzz_1e21_V_per_m2": 2.85, "asymmetry": 0.05, "isotope": "2H", "quadrupole_coupling_size_MHz": 0.197, "highest_NQR_line_MHz": 0.15}, "H2": {"Vzz_1e21_V_per_m2": 3.03, "asymmetry": 0.08, "isotope": "2H", "quadrupole_coupling_size_MHz": 0.21, "highest_NQR_line_MHz": 0.161}, "H3": {"Vzz_1e21_V_per_m2": 2.71, "asymmetry": 0.07, "isotope": "2H", "quadrupole_coupling_size_MHz": 0.188, "highest_NQR_line_MHz": 0.144}, "H4": {"Vzz_1e21_V_per_m2": 2.7, "asymmetry": 0.08, "isotope": "2H", "quadrupole_coupling_size_MHz": 0.187, "highest_NQR_line_MHz": 0.144}, "H5": {"Vzz_1e21_V_per_m2": 2.94, "asymmetry": 0.08, "isotope": "2H", "quadrupole_coupling_size_MHz": 0.203, "highest_NQR_line_MHz": 0.156}, "H6": {"Vzz_1e21_V_per_m2": 2.71, "asymmetry": 0.09, "isotope": "2H", "quadrupole_coupling_size_MHz": 0.188, "highest_NQR_line_MHz": 0.145}, "H7": {"Vzz_1e21_V_per_m2": 2.79, "asymmetry": 0.08, "isotope": "2H", "quadrupole_coupling_size_MHz": 0.193, "highest_NQR_line_MHz": 0.148}, "H8": {"Vzz_1e21_V_per_m2": 2.7, "asymmetry": 0.07, "isotope": "2H", "quadrupole_coupling_size_MHz": 0.187, "highest_NQR_line_MHz": 0.143}, "H9": {"Vzz_1e21_V_per_m2": 2.76, "asymmetry": 0.11, "isotope": "2H", "quadrupole_coupling_size_MHz": 0.191, "highest_NQR_line_MHz": 0.148}, "O": {"Vzz_1e21_V_per_m2": -13.6, "asymmetry": 0.51, "isotope": "17O", "quadrupole_coupling_size_MHz": 8.43, "highest_NQR_line_MHz": 2.42}, "N1": {"Vzz_1e21_V_per_m2": -8.59, "asymmetry": 0.1, "Vzz_axis": "at 90° to its shortest bond (to C)", "isotope": "14N", "quadrupole_coupling_size_MHz": 4.24, "highest_NQR_line_MHz": 3.29}, "N2": {"Vzz_1e21_V_per_m2": -9.29, "asymmetry": 0.11, "Vzz_axis": "at 89° to its shortest bond (to C)", "isotope": "14N", "quadrupole_coupling_size_MHz": 4.59, "highest_NQR_line_MHz": 3.57}, "N3": {"Vzz_1e21_V_per_m2": -8.15, "asymmetry": 0.23, "Vzz_axis": "towards a neighbouring C", "isotope": "14N", "quadrupole_coupling_size_MHz": 4.03, "highest_NQR_line_MHz": 3.25}}}, "ground_state": {"method": "r²SCAN+rVV10", "program": "dft", "energy_above_hull_meV_per_atom": 243, "magnetic_order": "none"}, "notes_on_the_results": {"notes": ["By Löwdin's projections, N1's p orbital along the axis of Vzz holds 1.58 electrons, and the two across it 1.18 each on average; N2's p orbital along the axis of Vzz holds 1.58 electrons, and the two across it 1.17 each on average; N3's p orbital along the axis of Vzz holds 1.49 electrons, and the two across it 1.10 each on average. These counts move charge from anions to cations, so they compare only between sites with like neighbours, and to about 0.03 electron. In our tests such counts followed large changes of a gradient, but not always those of about 10%.", "Where the asymmetry is near 1, Vzz's sign and axis say little.", "The remaining notes are on the crystal's structure and ground state.", "Its volume ends 6% smaller than in the measured structure from which it began. The calculation leaves out thermal and zero-point expansion."]}, "run_times": {"this_property": ["r²SCAN+rVV10 single point with electric field gradients (42 atoms, 120 k-points): 17 s on 16 vCPUs (AMD EPYC).", "r²SCAN+rVV10 single point (42 atoms, 120 k-points): 27 s on 16 vCPUs (AMD EPYC).", "Together these used 12 vCPU-minutes."]}}